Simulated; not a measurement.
{"formula": "CaAu2GeSe4", "space_group": "I222", "property": "Mössbauer parameters", "of": {"nucleus": "197Au"}, "method": {"name": "r²SCAN+rVV10", "program": "dft", "known_error": "Those of linear gold(I) were 11 to 38% too small, and those of square-planar gold(III) up to 1.9 mm/s off, most of all where the measured one is near zero."}, "notes": ["Spin–orbit coupling is left out, which can move the gradients at and beside Au. In our tests it moved some heavy elements' by next to nothing, and Bi's in Bi₂Se₃ by over half.", "The remaining notes are on the crystal's structure and ground state.", "The gap in r²SCAN+rVV10 is typically 20 to 30% too narrow, by our tests."], "values": {"sites": {"Au": {"isomer_shift_mm_per_s": null, "quadrupole_splitting_mm_per_s": -4.53, "Vzz_1e21_V_per_m2": -42.7, "asymmetry": 0.04, "Vzz_axis": "towards a neighbouring Se"}}}, "structure": {"cell": {"a": 6.584, "b": 7.136, "c": 8.773}, "sites": [["Ca", "2a", 0, 0, 0], ["Au", "4h", 0.5, 0.2866, 0], ["Ge", "2d", 0, 0.5, 0], ["Se", "8k", 0.2004, 0.3049, 0.1622]], "relaxed_in": "r²SCAN+rVV10", "starting_structure": "a calculated one from the Alexandria database"}, "ground_state": {"method": "r²SCAN+rVV10", "program": "dft", "energy_above_hull_meV_per_atom": 68, "magnetic_order": "none"}, "notes_on_the_results": {"notes": ["The parameters are for atoms at rest. Velocities are for the γ ray of 77.3 keV. The splitting has the sign of eQVzz, for the ground level's tabulated quadrupole moment Q of +547 mb (Stone, IAEA, INDC(NDS)-0833, 2021).", "At Au the isomer shift comes out as +1.79 mm/s.", "By Löwdin's projections in the DFT code, Au's d orbitals hold 9.73 electrons, and dxy + dx²−y² − (dxz + dyz)/2 − dz² is +0.19, with z along the axis of Vzz. These counts move charge from anions to cations, so they compare only between sites with like neighbours, and to about 0.03 electron. A positive imbalance makes Vzz more positive, but uneven p orbitals, which aren't counted, often outweigh it.", "The isomer shift is against a source in Pt, from the density at the nucleus by a straight line that is fitted to the measured shifts of 12 sites. It misses those by nearly a fifth of their range, so the shift isn't given as a value."]}, "run_times": {"this_property": ["r²SCAN+rVV10 single point with electric field gradients (8 atoms, 192 k-points): 28 s on 4 vCPUs (Intel Xeon).", "r²SCAN+rVV10 single point (8 atoms, 192 k-points): 32 s on 4 vCPUs (AMD EPYC).", "Together these used 4.0 vCPU-minutes."]}}